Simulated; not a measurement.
{"formula": "CaAgZn2Al2", "space_group": "P-3m1", "property": "electric field gradients and quadrupole couplings", "method": {"name": "r²SCAN", "program": "dft", "known_error": "In our tests on 74 crystals, 83 quadrupole couplings of various elements lay typically 10% from the measured ones, and within 25% four times in five, though small ones can be far off."}, "notes": ["The gradients are for atoms at rest. Vzz is the tensor's principal value of largest size. A coupling is the size of eQVzz/h, for the isotope's tabulated quadrupole moment Q (Stone, IAEA, INDC(NDS)-0833, 2021)."], "caution": "Some of these results are doubtful; see the notes after them.", "values": {"sites": {"Ca": {"Vzz_1e21_V_per_m2": -0.21, "asymmetry": 0.0, "isotope": "43Ca", "quadrupole_coupling_size_MHz": 0.205, "highest_NQR_line_MHz": 0.044}, "Ag": {"Vzz_1e21_V_per_m2": 0.46, "asymmetry": 0.0}, "Zn": {"Vzz_1e21_V_per_m2": 2.59, "asymmetry": 0.0, "isotope": "67Zn", "quadrupole_coupling_size_MHz": 7.63, "highest_NQR_line_MHz": 2.29}, "Al": {"Vzz_1e21_V_per_m2": 1.28, "asymmetry": 0.0, "Vzz_axis": "along c", "isotope": "27Al", "quadrupole_coupling_size_MHz": 4.53, "highest_NQR_line_MHz": 1.36}}}, "structure": {"cell": {"a": 4.339, "c": 7.027}, "sites": [["Ca", "1a", 0, 0, 0], ["Ag", "1b", 0, 0, 0.5], ["Zn", "2d", "1/3", "2/3", 0.277], ["Al", "2d", "1/3", "2/3", 0.6801]], "relaxed_in": "r²SCAN", "starting_structure": "a calculated one from the Alexandria database"}, "ground_state": {"method": "r²SCAN", "program": "dft", "energy_above_hull_meV_per_atom": 118, "magnetic_order": "none"}, "notes_on_the_results": {"notes": ["By Löwdin's projections, Al's p orbital along the axis of Vzz holds 0.95 electrons, and the two across it 1.00 each on average. These counts move charge from anions to cations, so they compare only between sites with like neighbours, and to about 0.03 electron. In our tests an imbalance of under 0.2 electron followed the gradient poorly.", "At Ca, Ag and Zn, a coarser mesh of k-points may change the gradient by up to a quarter, or by 0.04 × 10²¹ V/m² where it is small."]}, "run_times": {"this_property": ["r²SCAN single point with electric field gradients (6 atoms, 3,600 k-points): 6 s on 16 vCPUs (AMD EPYC).", "r²SCAN single point with electric field gradients (6 atoms, 2,025 k-points): 34 s on 4 vCPUs (Intel Xeon).", "r²SCAN single point (6 atoms, 972 k-points): 32 s on 4 vCPUs (Intel Xeon).", "Together these used 6.0 vCPU-minutes."]}}